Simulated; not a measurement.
{"material": "TiNi₂Ga on diamond(111)", "family": "contacts to diamond", "design": {"semiconductor": "diamond", "face": "(111)", "contact": "TiNi2Ga", "termination": null}, "name": "TiNi₂Ga on diamond(111)", "semiconductor": "diamond", "semiconductor_face": "(111)", "contact": "TiNi2Ga", "contact_structure": "relaxed from COD 1522461", "contact_space_group": "Fm-3m", "spin": "none, so any magnetic order is left out", "terminating_element": null, "segregated_element": null, "method": "Periodic cells of alternating semiconductor and contact, each with two interfaces and its own orientation of the contact, which takes the strain. The learned potential PET-MAD chose each cell's endings and arrangement. Our DFT code then relaxed all but the semiconductor's middle in r²SCAN (PAW, 480 eV). A barrier joins r²SCAN's Fermi level to the bulk's HSE06 band edges through the electrostatic potential in that middle, with spin–orbit coupling in the valence edge. It and the interface energy are means of the cell's two interfaces. The interface energy is against the bulk semiconductor and the strained contact, whose strain energy is the learned potential's, at the chemical potentials given, which are in the middle of any range that is left free, and against the pure element for any added atoms. That with no reservoir has each cell at the potentials that favour it least, of those that the two crystals allow. A relaxation has settled once its forces are under 0.12 eV/Å and the next step promises under 0.03 eV, or once they are under 0.35 eV/Å and two steps have gained under 0.03 eV.", "check_against_measurements": {"summary": "This method failed its comparison with measurements on such contacts. Against published hole barriers of 38 contacts on bare or terminated diamond, it was 0.62 eV off (root mean square), and 0.31 eV too high on average. The difference between two contacts or terminations was 0.66 eV off, which ties with the 0.67 eV of predicting none. Compounds and interface energies are unchecked. That comparison came before terminated faces were made to keep their order, and a rerun of most of those cases was no better. The calculated gap is 5.30 eV, against a measured 5.47 (as quoted by Baumann and Nemanich, Journal of Applied Physics 83, 2072, 1998). So these values are this method's, and aren't known to be a real contact's.", "properties": {}}, "notes": ["with one cell, the barrier is that of the arrangement found, and another search could give a different one", "every interface is clean and at 0 K; the search lets the outer 3 to 4 Å of each crystal mix, which for a reactive metal can take up most or all of the contact, as that may be only 11 Å thick", "the search is short and can miss the lowest arrangement, and the barriers have no image lowering or band bending", "the k-mesh is shifted to leave out the zone's centre, so states at a band's very edge aren't sampled; a negative barrier means that the Fermi level lies in the band, and its size is rough", "VASP supplied the band edges' small steps from the k-mesh to the true extrema, and the spin–orbit shift"], "electron_barrier_eV": 4.14, "hole_barrier_eV": 1.15, "hse06_band_gap_eV": 5.3, "interface_energy_J_per_m2": 3.04, "interface_energy_with_no_reservoir_J_per_m2": 3.37, "values_are": "means over the cells", "cells_without_a_result": 0, "barrier_standard_error_eV": 0.14, "barrier_standard_error_is": "from the 0.14 eV by which such a contact's cells usually scatter", "chemical_potentials_against_the_elements_eV": {"C": 0.0, "Ti": -0.75, "Ni": -0.37, "Ga": -0.75}, "cells": [{"contact_face": "(100)", "contact_strains_percent": [5.7, 1.7], "area_angstrom2": 54.9, "formula": "C180Ga15Ni24Ti15", "electron_barrier_eV": 4.14, "hole_barrier_eV": 1.15, "interface_energy_J_per_m2": 3.04, "k_mesh": [6, 2, 1], "largest_force_eV_per_angstrom": 0.242, "relaxation_settled": true, "thickest_mixed_layer_angstrom": 0.0, "contact_atoms": 54, "contact_atoms_over_3.6_angstrom_from_the_semiconductors": 30, "structure_from_the_learned_potential": {"lattice_angstrom": [[0.0, 4.361, 0.0], [-12.589, 0.0, 0.0], [-2.808, 0.313, 31.901]], "species": ["Ti", "Ti", "Ti", "Ga", "Ga", "Ga", "Ni", "Ni", "Ni", "Ni", "Ni", "Ni", "Ga", "Ga", "Ga", "Ti", "Ti", "Ti", "C", "C", "C", "C", "C", "C", "C", "C", "C", "C", "C", "C", "C", "C", "C", "C", "C", "C", "C", "C", "C", "C", "C", "C", "C", "C", "C", "C", "C", "C", "C", "C", "C", "C", "C", "C", "C", "C", "C", "C", "C", "C", "C", "C", "C", "C", "C", "C", "C", "C", "C", "C", "C", "C", "C", "C", "C", "C", "C", "C", "C", "C", "C", "C", "C", "C", "C", "C", "C", "C", "C", "C", "C", "C", "C", "C", "C", "C", "C", "C", "C", "C", "C", "C", "C", "C", "C", "C", "C", "C", "C", "C", "C", "C", "C", "C", "C", "C", "C", "C", "C", "C", "C", "C", "C", "C", "C", "C", "C", "C", "C", "C", "C", "C", "C", "C", "C", "C", "C", "C", "C", "C", "C", "C", "C", "C", "C", "C", "C", "C", "C", "C", "C", "C", "C", "C", "C", "C", "C", "C", "C", "C", "C", "C", "C", "C", "C", "C", "C", "C", "C", "C", "C", "C", "C", "C", "C", "C", "C", "C", "C", "C", "C", "C", "C", "C", "C", "C", "C", "C", "C", "C", "C", "C", "C", "C", "C", "C", "C", "C", "Ti", "Ti", "Ti", "Ga", "Ga", "Ga", "Ni", "Ni", "Ni", "Ni", "Ni", "Ni", "Ga", "Ga", "Ga", "Ti", "Ti", "Ti", "Ni", "Ni", "Ni", "Ni", "Ni", "Ni", "Ga", "Ga", "Ga", "Ti", "Ti", "Ti", "Ni", "Ni", "Ni", "Ni", "Ni", "Ni"], "cartesian_positions_angstrom": [[-8.899, 4.072, -13.196], [-4.688, 3.687, -13.173], [-0.499, 3.805, -13.177], [-6.768, 1.716, -13.161], [-10.978, 1.92, -13.166], [-2.592, 1.425, -13.141], [-8.873, 1.928, -11.89], [-11.002, 4.149, -11.86], [-6.787, 3.927, -11.858], [-4.696, 1.456, -11.845], [-0.468, 1.581, -11.846], [-2.584, 3.562, -11.834], [-4.708, 3.632, -10.491], [-8.892, 4.096, -10.504], [-0.469, 3.727, -10.48], [-10.859, 1.861, -10.187], [-6.927, 1.764, -10.191], [-2.559, 1.46, -10.154], [-5.042, 2.925, -8.493], [0.004, 2.933, -8.491], [-8.81, 0.713, -8.497], [-7.549, 2.902, -8.461], [-10.071, 2.916, -8.465], [-3.763, 0.719, -8.47], [-6.29, 0.726, -8.462], [-1.278, 0.717, -8.477], [-11.335, 0.74, -8.456], [-2.523, 2.873, -8.461], [-5.027, 1.454, -8.02], [-0.015, 1.46, -8.021], [-6.294, 3.64, -7.994], [-7.555, 1.443, -7.99], [-8.808, 3.622, -7.992], [-11.328, 3.652, -7.998], [-10.067, 1.452, -7.994], [-1.276, 3.627, -7.993], [-3.769, 3.627, -7.994], [-2.519, 1.443, -7.94], [-6.291, 3.634, -6.418], [-8.811, 3.63, -6.417], [-0.003, 1.459, -6.424], [-5.03, 1.465, -6.427], [-11.33, 3.637, -6.419], [-7.554, 1.452, -6.417], [-1.263, 3.626, -6.416], [-3.777, 3.634, -6.419], [-10.066, 1.456, -6.413], [-2.522, 1.453, -6.397], [-11.33, 2.182, -5.915], [-6.294, 2.182, -5.914], [-5.035, 0.006, -5.92], [-0.005, 0.0, -5.916], [-7.551, 4.359, -5.913], [-3.779, 2.186, -5.906], [-10.07, 4.361, -5.912], [-1.258, 2.176, -5.907], [-8.809, 2.178, -5.906], [-2.52, 4.361, -5.908], [-11.332, 2.177, -4.365], [-6.296, 2.182, -4.363], [-5.036, 0.003, -4.372], [-3.775, 2.18, -4.363], [-7.552, -0.001, -4.369], [-12.59, 0.008, -4.368], [-1.258, 2.182, -4.364], [-2.515, 4.358, -4.367], [-10.073, 4.359, -4.364], [-8.812, 2.183, -4.361], [-3.776, 0.724, -3.853], [-5.035, 2.91, -3.855], [-1.26, 0.727, -3.851], [-2.517, 2.91, -3.849], [-11.33, 0.726, -3.854], [0.002, 2.912, -3.857], [-8.812, 0.725, -3.855], [-10.075, 2.905, -3.853], [-6.295, 0.727, -3.855], [-7.554, 2.911, -3.853], [-3.777, 0.727, -2.313], [-5.036, 2.907, -2.313], [-1.259, 0.727, -2.313], [-2.518, 2.907, -2.313], [-11.33, 0.727, -2.313], [0.0, 2.907, -2.313], [-8.812, 0.727, -2.313], [-10.071, 2.907, -2.313], [-6.294, 0.727, -2.313], [-7.553, 2.907, -2.313], [-2.518, 1.454, -1.799], [-3.777, 3.634, -1.799], [0.0, 1.454, -1.799], [-1.259, 3.634, -1.799], [-10.071, 1.454, -1.799], [-11.33, 3.634, -1.799], [-7.553, 1.454, -1.799], [-8.812, 3.634, -1.799], [-5.036, 1.454, -1.799], [-6.294, 3.634, -1.799], [-2.518, 1.454, -0.257], [-3.777, 3.634, -0.257], [0.0, 1.454, -0.257], [-1.259, 3.634, -0.257], [-10.071, 1.454, -0.257], [-11.33, 3.634, -0.257], [-7.553, 1.454, -0.257], [-8.812, 3.634, -0.257], [-5.036, 1.454, -0.257], [-6.294, 3.634, -0.257], [-1.259, 2.18, 0.257], [-2.518, 4.361, 0.257], [-11.33, 2.18, 0.257], [0.0, 4.361, 0.257], [-8.812, 2.18, 0.257], [-10.071, 4.361, 0.257], [-6.294, 2.18, 0.257], [-7.553, 4.361, 0.257], [-3.777, 2.18, 0.257], [-5.036, 4.361, 0.257], [-1.259, 2.18, 1.799], [-2.518, 4.361, 1.799], [-11.33, 2.18, 1.799], [0.0, 4.361, 1.799], [-8.812, 2.18, 1.799], [-10.071, 4.361, 1.799], [-6.294, 2.18, 1.799], [-7.553, 4.361, 1.799], [-3.777, 2.18, 1.799], [-5.036, 4.361, 1.799], [0.0, 2.907, 2.313], [-1.259, 0.727, 2.313], [-10.071, 2.907, 2.313], [-11.33, 0.727, 2.313], [-7.553, 2.907, 2.313], [-8.812, 0.727, 2.313], [-5.036, 2.907, 2.313], [-6.294, 0.727, 2.313], [-2.518, 2.907, 2.313], [-3.777, 0.727, 2.313], [-0.001, 2.894, 3.85], [-1.266, 0.711, 3.849], [-10.078, 2.904, 3.854], [-11.329, 0.725, 3.856], [-7.554, 2.902, 3.855], [-8.82, 0.724, 3.853], [-5.044, 2.905, 3.859], [-6.299, 0.726, 3.852], [-2.528, 2.912, 3.85], [-3.775, 0.731, 3.855], [-2.514, 1.459, 4.364], [-8.816, 3.629, 4.365], [-7.558, 1.447, 4.364], [-3.786, 3.635, 4.367], [-10.075, 1.454, 4.372], [-11.338, 3.629, 4.37], [-5.041, 1.45, 4.367], [-1.259, 3.621, 4.366], [-12.595, 1.442, 4.366], [-6.3, 3.638, 4.363], [-2.529, 1.451, 5.906], [-7.562, 1.443, 5.91], [-1.263, 3.635, 5.907], [-8.82, 3.63, 5.909], [-0.005, 1.444, 5.912], [-10.082, 1.439, 5.918], [-11.332, 3.624, 5.918], [-3.784, 3.627, 5.915], [-5.038, 1.448, 5.919], [-6.297, 3.625, 5.91], [-1.266, 2.181, 6.393], [-6.303, 2.169, 6.415], [-8.82, 2.176, 6.408], [-2.523, 0.002, 6.423], [-7.561, -0.009, 6.419], [-12.588, 4.354, 6.419], [-10.075, -0.013, 6.424], [-5.04, -0.006, 6.429], [-3.777, 2.173, 6.428], [-11.338, 2.172, 6.428], [-1.259, 2.191, 7.938], [-7.564, 0.01, 7.99], [-6.301, 2.185, 8.001], [-2.514, 0.007, 8.0], [-0.014, 0.003, 7.99], [-8.818, 2.189, 7.989], [-10.082, -0.01, 7.998], [-5.039, -0.018, 8.005], [-3.77, 2.178, 8.021], [-11.343, 2.175, 8.022], [-1.26, 0.761, 8.453], [-5.033, 2.896, 8.465], [-2.502, 2.912, 8.472], [-0.017, 2.914, 8.471], [-6.299, 0.717, 8.462], [-10.082, 2.903, 8.465], [-8.823, 0.729, 8.463], [-11.336, 0.704, 8.497], [-7.563, 2.918, 8.499], [-3.789, 0.707, 8.493], [-1.23, 2.182, 10.153], [-5.55, 1.81, 10.203], [-9.422, 1.902, 10.208], [-11.679, 4.366, 10.482], [-3.351, 4.272, 10.477], [-7.504, 4.014, 10.487], [-1.228, 0.132, 11.83], [-3.312, 2.052, 11.844], [-11.667, 2.178, 11.84], [-5.401, 3.838, 11.864], [-9.617, 4.023, 11.861], [-7.482, 1.877, 11.906], [-1.189, 2.249, 13.14], [-5.385, 1.728, 13.175], [-9.6, 1.894, 13.172], [-11.711, 4.334, 13.168], [-3.304, 4.195, 13.172], [-7.501, 4.046, 13.187], [-3.286, 1.996, 14.582], [-11.685, 2.174, 14.59], [-7.492, 1.881, 14.593], [-5.392, 3.877, 14.588], [-1.224, 4.462, 14.571], [-9.609, 4.098, 14.586], [-3.308, 4.152, 15.949], [-11.71, 4.349, 15.943], [-7.493, 4.028, 15.953], [-1.2, 2.212, 15.945], [-9.593, 1.971, 15.955], [-5.391, 1.761, 15.958], [-1.222, 4.443, 17.313], [-9.602, 4.178, 17.314], [-5.395, 3.882, 17.33], [-3.296, 1.95, 17.319], [-11.68, 2.198, 17.316], [-7.488, 1.82, 17.311]]}, "structure_relaxed_in_r2scan": {"lattice_angstrom": [[0.0, 4.361, 0.0], [-12.589, 0.0, 0.0], [-2.554, 0.354, 31.877]], "species": ["Ti", "Ti", "Ti", "Ga", "Ga", "Ga", "Ni", "Ni", "Ni", "Ni", "Ni", "Ni", "Ga", "Ga", "Ga", "Ti", "Ti", "Ti", "C", "C", "C", "C", "C", "C", "C", "C", "C", "C", "C", "C", "C", "C", "C", "C", "C", "C", "C", "C", "C", "C", "C", "C", "C", "C", "C", "C", "C", "C", "C", "C", "C", "C", "C", "C", "C", "C", "C", "C", "C", "C", "C", "C", "C", "C", "C", "C", "C", "C", "C", "C", "C", "C", "C", "C", "C", "C", "C", "C", "C", "C", "C", "C", "C", "C", "C", "C", "C", "C", "C", "C", "C", "C", "C", "C", "C", "C", "C", "C", "C", "C", "C", "C", "C", "C", "C", "C", "C", "C", "C", "C", "C", "C", "C", "C", "C", "C", "C", "C", "C", "C", "C", "C", "C", "C", "C", "C", "C", "C", "C", "C", "C", "C", "C", "C", "C", "C", "C", "C", "C", "C", "C", "C", "C", "C", "C", "C", "C", "C", "C", "C", "C", "C", "C", "C", "C", "C", "C", "C", "C", "C", "C", "C", "C", "C", "C", "C", "C", "C", "C", "C", "C", "C", "C", "C", "C", "C", "C", "C", "C", "C", "C", "C", "C", "C", "C", "C", "C", "C", "C", "C", "C", "C", "C", "C", "C", "C", "C", "C", "Ti", "Ti", "Ti", "Ga", "Ga", "Ga", "Ni", "Ni", "Ni", "Ni", "Ni", "Ni", "Ga", "Ga", "Ga", "Ti", "Ti", "Ti", "Ni", "Ni", "Ni", "Ni", "Ni", "Ni", "Ga", "Ga", "Ga", "Ti", "Ti", "Ti", "Ni", "Ni", "Ni", "Ni", "Ni", "Ni"], "cartesian_positions_angstrom": [[-9.07, 3.922, -13.217], [-4.853, 3.63, -13.143], [-0.684, 3.862, -13.184], [-6.926, 1.615, -13.141], [-11.148, 2.08, -13.177], [-2.783, 1.383, -13.126], [-9.041, 1.685, -11.914], [-11.157, 4.386, -11.901], [-7.024, 3.852, -11.828], [-4.846, 1.368, -11.827], [-0.65, 1.684, -11.869], [-2.739, 3.536, -11.755], [-4.915, 3.574, -10.457], [-9.148, 3.915, -10.49], [-0.542, 3.836, -10.473], [-11.078, 1.882, -10.214], [-7.195, 1.603, -10.158], [-2.618, 1.448, -10.144], [-5.038, 2.925, -8.491], [0.006, 2.926, -8.508], [-8.791, 0.712, -8.483], [-7.549, 2.899, -8.452], [-10.06, 2.93, -8.49], [-3.775, 0.714, -8.457], [-6.286, 0.713, -8.457], [-1.274, 0.709, -8.471], [-11.341, 0.728, -8.474], [-2.523, 2.885, -8.449], [-5.031, 1.455, -8.022], [-0.012, 1.457, -8.019], [-6.296, 3.63, -7.989], [-7.548, 1.445, -7.962], [-8.798, 3.625, -7.988], [-11.326, 3.647, -8.013], [-10.062, 1.457, -8.022], [-1.27, 3.622, -7.995], [-3.771, 3.626, -7.992], [-2.522, 1.444, -7.952], [-6.295, 3.633, -6.421], [-8.808, 3.635, -6.421], [-0.005, 1.46, -6.432], [-5.032, 1.452, -6.43], [-11.329, 3.645, -6.437], [-7.548, 1.452, -6.404], [-1.259, 3.628, -6.423], [-3.774, 3.63, -6.42], [-10.069, 1.462, -6.43], [-2.518, 1.446, -6.397], [-11.33, 2.189, -5.928], [-6.288, 2.18, -5.914], [-5.035, -0.001, -5.913], [-0.001, 0.003, -5.923], [-7.55, 4.36, -5.906], [-3.779, 2.179, -5.911], [-10.07, 4.365, -5.924], [-1.259, 2.178, -5.911], [-8.811, 2.182, -5.915], [-2.517, 4.354, -5.907], [-11.33, 2.185, -4.374], [-6.293, 2.182, -4.368], [-5.034, -0.002, -4.364], [-3.776, 2.181, -4.364], [-7.552, 0.003, -4.361], [-12.585, 0.0, -4.37], [-1.259, 2.178, -4.366], [-2.518, 4.36, -4.362], [-10.072, 4.362, -4.371], [-8.81, 2.181, -4.367], [-3.777, 0.729, -3.854], [-5.036, 2.905, -3.854], [-1.257, 0.725, -3.856], [-2.516, 2.906, -3.854], [-11.328, 0.731, -3.859], [-0.002, 2.906, -3.858], [-8.814, 0.728, -3.856], [-10.069, 2.907, -3.859], [-6.291, 0.731, -3.855], [-7.551, 2.908, -3.855], [-3.777, 0.727, -2.313], [-5.036, 2.907, -2.313], [-1.259, 0.727, -2.313], [-2.518, 2.907, -2.313], [-11.33, 0.727, -2.313], [0.0, 2.907, -2.313], [-8.812, 0.727, -2.313], [-10.071, 2.907, -2.313], [-6.294, 0.727, -2.313], [-7.553, 2.907, -2.313], [-2.518, 1.454, -1.799], [-3.777, 3.634, -1.799], [0.0, 1.454, -1.799], [-1.259, 3.634, -1.799], [-10.071, 1.454, -1.799], [-11.33, 3.634, -1.799], [-7.553, 1.454, -1.799], [-8.812, 3.634, -1.799], [-5.036, 1.454, -1.799], [-6.294, 3.634, -1.799], [-2.518, 1.454, -0.257], [-3.777, 3.634, -0.257], [0.0, 1.454, -0.257], [-1.259, 3.634, -0.257], [-10.071, 1.454, -0.257], [-11.33, 3.634, -0.257], [-7.553, 1.454, -0.257], [-8.812, 3.634, -0.257], [-5.036, 1.454, -0.257], [-6.294, 3.634, -0.257], [-1.259, 2.18, 0.257], [-2.518, 4.361, 0.257], [-11.33, 2.18, 0.257], [0.0, 4.361, 0.257], [-8.812, 2.18, 0.257], [-10.071, 4.361, 0.257], [-6.294, 2.18, 0.257], [-7.553, 4.361, 0.257], [-3.777, 2.18, 0.257], [-5.036, 4.361, 0.257], [-1.259, 2.18, 1.799], [-2.518, 4.361, 1.799], [-11.33, 2.18, 1.799], [0.0, 4.361, 1.799], [-8.812, 2.18, 1.799], [-10.071, 4.361, 1.799], [-6.294, 2.18, 1.799], [-7.553, 4.361, 1.799], [-3.777, 2.18, 1.799], [-5.036, 4.361, 1.799], [0.0, 2.907, 2.313], [-1.259, 0.727, 2.313], [-10.071, 2.907, 2.313], [-11.33, 0.727, 2.313], [-7.553, 2.907, 2.313], [-8.812, 0.727, 2.313], [-5.036, 2.907, 2.313], [-6.294, 0.727, 2.313], [-2.518, 2.907, 2.313], [-3.777, 0.727, 2.313], [-0.003, 2.907, 3.855], [-1.259, 0.729, 3.854], [-10.074, 2.903, 3.854], [-11.333, 0.724, 3.855], [-7.556, 2.903, 3.855], [-8.816, 0.725, 3.856], [-5.036, 2.902, 3.858], [-6.297, 0.723, 3.86], [-2.52, 2.909, 3.856], [-3.777, 0.726, 3.857], [-2.52, 1.455, 4.364], [-8.815, 3.631, 4.366], [-7.556, 1.45, 4.367], [-3.779, 3.633, 4.371], [-10.076, 1.451, 4.367], [-11.332, 3.632, 4.37], [-5.036, 1.45, 4.373], [-1.26, 3.638, 4.363], [-12.589, 1.454, 4.364], [-6.295, 3.626, 4.369], [-2.517, 1.455, 5.91], [-7.556, 1.455, 5.916], [-1.26, 3.64, 5.908], [-8.814, 3.636, 5.912], [-0.002, 1.451, 5.91], [-10.078, 1.452, 5.916], [-11.332, 3.632, 5.921], [-3.776, 3.631, 5.923], [-5.036, 1.447, 5.926], [-6.294, 3.633, 5.921], [-1.259, 2.188, 6.397], [-6.296, 2.176, 6.425], [-8.818, 2.181, 6.412], [-2.517, 0.007, 6.423], [-7.554, -0.0, 6.421], [-12.593, 4.364, 6.423], [-10.072, -0.0, 6.428], [-5.034, -0.007, 6.437], [-3.772, 2.172, 6.433], [-11.339, 2.175, 6.434], [-1.256, 2.191, 7.952], [-7.564, 0.007, 7.985], [-6.305, 2.178, 8.012], [-2.507, 0.013, 7.996], [-0.007, 0.01, 7.995], [-8.815, 2.186, 7.973], [-10.069, -0.002, 7.999], [-5.042, -0.009, 8.011], [-3.766, 2.178, 8.02], [-11.338, 2.177, 8.025], [-1.255, 0.753, 8.449], [-5.024, 2.909, 8.47], [-2.507, 2.926, 8.468], [-0.005, 2.922, 8.461], [-6.308, 0.708, 8.48], [-10.082, 2.916, 8.463], [-8.811, 0.728, 8.454], [-11.327, 0.709, 8.498], [-7.571, 2.92, 8.485], [-3.785, 0.71, 8.505], [-1.204, 2.217, 10.142], [-5.443, 1.818, 10.214], [-9.257, 1.989, 10.174], [-11.529, 4.394, 10.462], [-3.328, 4.221, 10.464], [-7.357, 4.129, 10.489], [-1.127, 0.168, 11.746], [-3.234, 2.003, 11.853], [-11.623, 2.232, 11.83], [-5.311, 3.717, 11.894], [-9.47, 3.975, 11.849], [-7.406, 2.068, 11.941], [-1.106, 2.303, 13.121], [-5.304, 1.644, 13.17], [-9.526, 1.861, 13.139], [-11.631, 4.35, 13.149], [-3.193, 4.185, 13.176], [-7.411, 4.181, 13.215], [-3.208, 2.005, 14.587], [-11.594, 2.15, 14.574], [-7.408, 2.027, 14.588], [-5.28, 3.798, 14.601], [-1.132, 4.604, 14.586], [-9.548, 4.024, 14.588], [-3.218, 4.198, 15.936], [-11.625, 4.317, 15.919], [-7.417, 4.09, 15.957], [-1.11, 2.371, 15.927], [-9.498, 1.897, 15.925], [-5.322, 1.683, 15.942], [-1.15, 4.633, 17.275], [-9.519, 4.082, 17.284], [-5.304, 3.814, 17.294], [-3.224, 2.024, 17.288], [-11.585, 2.088, 17.278], [-7.423, 1.871, 17.302]]}}], "notes_on_the_results": {"notes": ["the search could add or remove atoms at the chemical potentials given, as if from a reservoir, and the interface energy includes what that gained; had the two crystals been their only source, with pure elements left over, the same cells would give 3.37 J/m², or less if those elements reacted in turn"]}, "run_times": ["structure search with the learned potential PET-MAD, 4 runs (150 to 234 atoms): 709 to 1,208 s each on 16 vCPUs (AMD EPYC, Intel Xeon).", "r²SCAN relaxation in our DFT code (234 atoms): 1,418 s on 16 vCPUs (Intel Xeon).", "r²SCAN single point in our DFT code (234 atoms): 1,155 s on 16 vCPUs (Intel Xeon)."]}